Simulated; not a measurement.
{"formula": "Li2PbPuSe4", "space_group": "P2/m", "property": "refractive index and optical absorption", "method": {"name": "r²SCAN by independent particles, moved to HSE06's gap, without excitons, local fields, phonons or spin–orbit coupling", "program": "dft", "known_error": "We have no test on magnets, and in our tests on 54 other crystals with direct gaps over 1.2 eV, it missed the refractive index measured below the gap by 3% on average."}, "notes": ["Spin–orbit coupling, which is left out, splits a partly filled f shell, and may change the gap and this spectrum markedly.", "The onsets share the error of HSE06's gap. We have no test on such magnets, and in our tests on four magnetic dioxides of actinides HSE06 missed the measured gap by 0.3 eV on average.", "The remaining notes are on the crystal's structure and ground state.", "A partly filled 5f shell has several states in r²SCAN, and a calculation can end in one that is up to 0.1 eV per atom above the lowest, with another gap and another ranking of the magnetic orders.", "r²SCAN puts the filled 5f levels of plutonium too high and the empty ones too low, so the real gap may be much wider than r²SCAN's.", "r²SCAN can choose the wrong magnetic order, or give one to a crystal that really has none."], "caution": "Some of these results are doubtful; see the notes after them.", "structure": {"cell": {"a": 6.911, "b": 4.156, "c": 7.334, "beta": 110.68}, "sites": [["Li", "1a", 0, 0, 0], ["Li", "1f", 0, 0.5, 0.5], ["Pb", "1e", 0.5, 0.5, 0], ["Pu", "1g", 0.5, 0, 0.5], ["Se", "2m", 0.2433, 0, 0.7218], ["Se", "2n", 0.2447, 0.5, 0.2602]], "relaxed_in": "r²SCAN", "starting_structure": "a calculated one from the Alexandria database"}, "values": {"refractive_index_at_long_wavelengths": 3.44, "electronic_permittivity": 11.9, "refractive_index_at_589_nm": 2.89, "refractive_index_at_589_nm_by_polarisation": {"at 28° from a": 2.72, "at 48° from c": 2.9, "along b": 3.05}, "birefringence_at_long_wavelengths": 0.649, "birefringence_at_589_nm": 0.322, "abbe_number": null, "onset_of_direct_absorption_at_1_per_μm_eV": 0.52, "onset_above_band_gap_eV": 0.18, "onset_of_direct_absorption_at_10_per_μm_eV": 1.56, "direct_absorption_at_589_nm_per_μm": 11, "efficiency_of_an_ideal_solar_cell_0.5_μm_thick_by_direct_absorption_percent": 6.4}, "ground_state": {"method": "r²SCAN", "program": "dft", "energy_above_hull_meV_per_atom": 42, "magnetic_order": "antiferromagnetic"}, "notes_on_the_results": {"notes": ["Every transition is moved up by 0.26 eV, which makes the least direct gap 0.52 eV, as in HSE06. The band gap in HSE06 is 0.34 eV, and without phonons nothing is absorbed between the two.", "The transition across r²SCAN's least direct gap is weak: its Kane energy 2|p|²/m is 0.04 eV, as a mean over polarisations. No transition at that point up to 3.0 eV higher has a mean Kane energy of 1 eV.", "The polarisations' onsets lie close together: their spread, from where one reaches 1 per μm to where all do, is 0.01 eV.", "Up to 8 eV, the mean ε₂, smoothed by 0.1 eV, has peaks of 7.1 at 0.7 eV, 3.5 at 1.6 eV and 14 at 4.6 eV.", "Light of 589 nm lies above the direct gap, so the index there is the real part of a complex one, which we haven't tested and which can change fast with the wavelength. The mean index doesn't rise from 656 nm to 486, where it is 2.88 and 2.83, so it has no Abbe number.", "Sunlight (AM1.5G) offers 68.2 mA/cm² above the band gap of 0.34 eV, of which a film 500 nm thick on a mirror, with no reflection at its front, absorbs 66.1 by direct transitions. With only the radiative loss of a perfect absorber with that gap, a film's efficiency would be 6.4%. That is as uncertain as the absorption near the edge.", "The shift exceeds the gap that it corrects, so the strength of the absorption near the edge is uncertain. Where that absorption is strong, the index is uncertain too, even at long wavelengths. In a magnet one shift for all transitions is crude, and those within an ion's own shell, which colour many such crystals, are missing. With Pb and Pu, spin–orbit coupling could lower the edge by anything from almost nothing to about 1.2 eV, and no value from this spectrum is corrected for that. If p, d or f levels of Pb and Pu form a band edge, spin–orbit coupling mixes them, which can brighten a weak or forbidden transition, though not one that parity forbids. r²SCAN misplaces the f levels of Pu, so the transitions from or to them are unreliable.", "The remaining notes are on the crystal's structure and ground state.", "The ground state's moments on plutonium are the spins alone, without the orbital moments that spin–orbit coupling brings. The real moments on plutonium, and their order, may be quite different, or they may vanish."]}, "run_times": {"this_property": ["HSE06 single point with band energies, 5 runs (16 atoms, 24 k-points, spin-polarised): from 14 min to 54 min (both of those: bands at 7 k-points) on 16 vCPUs (Intel Xeon), summing to 2.1 h.", "PBEsol+U single point, 2 runs (16 atoms, 9 k-points, spin-polarised): 8 to 50 s each on 4 vCPUs (AMD EPYC).", "PBEsol+U search for the lowest filling of the orbitals (16 atoms, 9 k-points, spin-polarised, light settings): 3.4 min on 4 vCPUs (AMD EPYC).", "r²SCAN single point with independent-particle optics, 2 runs (16 atoms, 216 k-points, spin-polarised): 4.2 min (1 k-point for the optics, 45 empty bands) and 41 min (97 empty bands, k·p interpolation between the k-points) on 16 vCPUs.", "Together these used 47 vCPU-hours."]}}